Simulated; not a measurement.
{"series": "MoCp(CO)(NO)* → MoCp(NO)* + CO* (Cp is cyclopentadienyl, C5H5), on the clean faces of conductors", "what_changes": "the face", "about": "These values are gathered from the members' own records, and the series may have further members that aren't given here. A pair of members is compared in the methods that have both. The methods disagree on it if two put it in opposite orders, each by more than any stated margin, and it's otherwise too close to tell if one is within that margin. Signs are counted likewise. A percentage is null where the mean size is within the margin. Agreement between methods doesn't show that they're right.", "quantities": [{"quantity": "the reaction's energy, in eV", "methods_and_checks": ["Plane-wave PAW DFT. rev-vdW-DF2 made the structures and vibrations, from starts that learned potentials proposed, and r²SCAN+rVV10, optB88-vdW and RPBE are single points on those structures. optB88-vdW is close kin to rev-vdW-DF2, so their agreement shows little, and RPBE has no dispersion, so it binds large fragments too weakly. A star marks what is adsorbed. Each fragment is alone in its cell on a clean face, where a film that grows is crowded and rough. Energies are electronic, with no zero-point energy unless they say so. Against 9 binding energies of H, O and small molecules on Ru, Rh and Ir, derived from measurements, the mean absolute error was 0.33 eV (29% of the mean size) in rev-vdW-DF2, 0.49 (43%) in r²SCAN+rVV10, 0.33 (29%) in optB88-vdW and 0.29 (25%) in RPBE. In rev-vdW-DF2, all of them were too strong. RPBE's error is mostly that of NH₃ and two alkanes, which it binds too weakly or not at all. In rev-vdW-DF2, 7 differences between them of over 0.2 eV (0.61 on average) were 25% off, and 100% had the right sign. So rev-vdW-DF2 missed our pass mark (0.2 eV and 25%, with differences under 50% off and 85% right in sign). Trends between faces are barely tested. No measured case had a halogen, a precursor or a large ligand, or was on Mo or a compound. In all 26 whole reactions that were checked against tabulated enthalpies (of metal halides, carbonyls and RuO₄), all four methods put the way from the gaseous precursor to the film too far uphill, by a mean 1.6 to 1.9 eV a molecule (47% to 57% of the mean size). Their spread doesn't show this error, and how it's shared among the steps is unknown."], "members": [{"member": "Mo(110)", "rev-vdW-DF2": 0.85, "r²SCAN+rVV10": 0.84, "optB88-vdW": 0.83, "RPBE": 0.71}, {"member": "Mo(111)", "rev-vdW-DF2": 0.17, "r²SCAN+rVV10": 0.11, "optB88-vdW": 0.23, "RPBE": 0.29}, {"member": "Mo(321)", "rev-vdW-DF2": 0.02, "r²SCAN+rVV10": 0.09, "optB88-vdW": 0.22, "RPBE": 0.39}], "agreement": {"margin": 0.05, "all methods but RPBE": {"on_each_member's_sign": {"agree": 2, "disagree": 0, "too_close_to_tell": 1}, "on_each_pair's_order": {"agree": 2, "disagree": 0, "too_close_to_tell": 1}}, "all methods": {"on_each_member's_sign": {"agree": 2, "disagree": 0, "too_close_to_tell": 1}, "on_each_pair's_order": {"agree": 2, "disagree": 1}}, "r²SCAN+rVV10 against rev-vdW-DF2": {"on_each_member's_sign": {"agree": 2, "disagree": 0, "too_close_to_tell": 1}, "on_each_pair's_order": {"agree": 2, "disagree": 0, "too_close_to_tell": 1}, "mean_difference": 0.0, "mean_absolute_difference_as_percent_of_the_mean_size": 13.5, "mean_absolute_difference_in_changes_between_members_as_percent_of_their_mean_size": 15.7}, "optB88-vdW against rev-vdW-DF2": {"on_each_member's_sign": {"agree": 2, "disagree": 0, "too_close_to_tell": 1}, "on_each_pair's_order": {"agree": 2, "disagree": 0, "too_close_to_tell": 1}, "mean_difference": 0.08, "mean_absolute_difference_as_percent_of_the_mean_size": 26.9, "mean_absolute_difference_in_changes_between_members_as_percent_of_their_mean_size": 26.5}, "RPBE against rev-vdW-DF2": {"on_each_member's_sign": {"agree": 2, "disagree": 0, "too_close_to_tell": 1}, "on_each_pair's_order": {"agree": 2, "disagree": 1}, "mean_difference": 0.117, "mean_absolute_difference_as_percent_of_the_mean_size": 60.6, "mean_absolute_difference_in_changes_between_members_as_percent_of_their_mean_size": 61.4}}}, {"quantity": "the barrier, as the rise from the reactants to the highest of them, the top and the products, in eV", "methods_and_checks": ["Plane-wave PAW DFT. rev-vdW-DF2 made the structures and vibrations, from starts that learned potentials proposed, and r²SCAN+rVV10, optB88-vdW and RPBE are single points on those structures. optB88-vdW is close kin to rev-vdW-DF2, so their agreement shows little, and RPBE has no dispersion, so it binds large fragments too weakly. A star marks what is adsorbed. Each fragment is alone in its cell on a clean face, where a film that grows is crowded and rough. Energies are electronic, with no zero-point energy unless they say so. Against 15 barriers of small molecules on Ru, Rh, Ir and NiAl, derived from measurements (three are those of functionals that match molecular beams, one of them RPBE), the mean absolute error was 0.41 eV (46% of the mean size) in rev-vdW-DF2, 0.50 (55%) in r²SCAN+rVV10, 0.35 (39%) in optB88-vdW and 0.16 (18%) in RPBE. On average rev-vdW-DF2 put the 7 from the gas 0.56 eV (77%) too low, the 5 splittings on the surface 0.29 eV (31%) too low and the 3 recombinations 0.28 eV (22%) too high. In rev-vdW-DF2, 29 differences between them of over 0.2 eV (0.87 on average) were 58% off, and 86% had the right sign. So rev-vdW-DF2 missed our pass mark (0.2 eV and 25%, with differences under 50% off and 85% right in sign). RPBE met it. Trends between faces are barely tested. No measured case had a halogen, a precursor or a large ligand, or was on Mo or a silicide. In all 26 whole reactions that were checked against tabulated enthalpies (of metal halides, carbonyls and RuO₄), all four methods put the way from the gaseous precursor to the film too far uphill, by a mean 1.6 to 1.9 eV a molecule (47% to 57% of the mean size). Their spread doesn't show this error, and how it's shared among the steps is unknown."], "members": [{"member": "Mo(110)", "rev-vdW-DF2": 0.92, "r²SCAN+rVV10": 1.02, "optB88-vdW": 0.86, "RPBE": 0.71}, {"member": "Mo(111)", "note": "Further bonds part past its top.", "rev-vdW-DF2": 0.17, "r²SCAN+rVV10": 0.11, "optB88-vdW": 0.26, "RPBE": 0.55}, {"member": "Mo(321)", "rev-vdW-DF2": 0.58, "r²SCAN+rVV10": 0.69, "optB88-vdW": 0.53, "RPBE": 0.54}], "agreement": {"margin": 0.05, "all methods but RPBE": {"on_each_member's_sign": {"agree": 3, "disagree": 0}, "on_each_pair's_order": {"agree": 3, "disagree": 0}}, "all methods": {"on_each_member's_sign": {"agree": 3, "disagree": 0}, "on_each_pair's_order": {"agree": 2, "disagree": 0, "too_close_to_tell": 1}}, "r²SCAN+rVV10 against rev-vdW-DF2": {"on_each_member's_sign": {"agree": 3, "disagree": 0}, "on_each_pair's_order": {"agree": 3, "disagree": 0}, "mean_difference": 0.05, "mean_absolute_difference_as_percent_of_the_mean_size": 16.2, "mean_absolute_difference_in_changes_between_members_as_percent_of_their_mean_size": 22.7}, "optB88-vdW against rev-vdW-DF2": {"on_each_member's_sign": {"agree": 3, "disagree": 0}, "on_each_pair's_order": {"agree": 3, "disagree": 0}, "mean_difference": -0.00667, "mean_absolute_difference_as_percent_of_the_mean_size": 12.0, "mean_absolute_difference_in_changes_between_members_as_percent_of_their_mean_size": 20.0}, "RPBE against rev-vdW-DF2": {"on_each_member's_sign": {"agree": 3, "disagree": 0}, "on_each_pair's_order": {"agree": 2, "disagree": 0, "too_close_to_tell": 1}, "mean_difference": 0.0433, "mean_absolute_difference_as_percent_of_the_mean_size": 37.7, "mean_absolute_difference_in_changes_between_members_as_percent_of_their_mean_size": 78.7}}}]}